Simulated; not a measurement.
{"formula": "FeCo2Al4", "space_group": "I4/mmm", "property": "optical response and colour of a metal", "method": {"name": "r²SCAN", "program": "dft", "known_error": "In our tests on 21 metals, its reflectance near 633 nm missed the measured one by 4 percentage points in the median, but by 19 to 28 in copper, TiN and AuAl₂, and in an earlier test by 38 in VN."}, "notes": ["The spectrum is that of independent particles, without local fields or spin–orbit coupling. The free electrons' damping isn't calculated, but taken as 0.1 eV. The transitions between bands are smeared by 0.1 eV, and their lifetimes, which would smooth peaks and dips, are left out.", "A reflectance is a flat surface's at normal incidence, and the colour is that of its mirror reflection in daylight. They and ε are means over polarisations. The film is free-standing and has that mean ε, and the sunlight is AM1.5G. The sphere is far smaller than the wavelength, and a value for a range is a mean over photon energy.", "These are the figures of the magnetic order that is given, and can change much with that order. The plasma energy and colour can be far off if the moments are false.", "The lowest plasmon is taken as the first energy at which ε₁ rises through zero with an ε₂ under 2, or under 5 if that zero is sharp. The strongest peak of energy loss can lie far higher. Over 8 eV ε₁ often grazes zero, so the plasmon can be many eV wide, and another zero could have counted. Its energy hasn't been tested against measurement.", "The remaining notes are on the crystal's structure and ground state.", "r²SCAN puts the magnetic metals Cr, Fe and Co too low in energy beside many of their compounds, so one that has been made can seem unstable, most of all where that element is among its competing phases.", "r²SCAN can give a metal moments that are too large, or that the real one lacks, and can choose the wrong order."], "values": {"unscreened_plasma_energy_of_free_electrons_eV": 3.07, "least_unscreened_plasma_energy_over_polarisations_eV": 2.79, "polarisation_of_plasmon_and_onset": "across c", "lowest_plasmon_eV": 18.36, "interband_onset_eV": null, "reflectance_percent": {"450 nm": 47, "550 nm": 53, "633 nm": 58, "650 nm": 59}, "permittivity_at_633_nm": {"ε1": -5.4, "ε2": 16}, "interband_ε2": {"0.5 eV": 35, "0.75 eV": 44, "1 eV": 46, "1.25 eV": 37, "1.5 eV": 31, "2 eV": 15, "3 eV": 8.0, "5 eV": 11}, "plasmonic_quality_−ε1/ε2_at_633_nm": 0.33, "colour_CIELAB": {"L*": 78, "a*": 2, "b*": 7, "C*": 7}, "sunlight_absorbed_by_an_opaque_piece_percent": 43, "daylight_through_a_10_nm_film_percent": 31, "width_of_hyperbolic_range_eV": 0.0, "absorption_of_a_small_sphere_in_water_um2_per_um3": {"400 to 700 nm": 22, "700 to 1350 nm": 4.4}, "mean_interband_ε2_from_800_to_2500_nm": 40}, "structure": {"cell": {"a": 5.644, "c": 5.737}, "sites": [["Fe", "2a", 0, 0, 0], ["Co", "4c", 0, 0.5, 0], ["Al", "8f", 0.25, 0.25, 0.25]], "relaxed_in": "r²SCAN", "starting_structure": "a calculated one from the Alexandria database"}, "ground_state": {"method": "r²SCAN", "program": "dft", "energy_above_hull_meV_per_atom": 90, "magnetic_order": "ferrimagnetic"}, "notes_on_the_results": {"notes": ["The free electrons' plasma energy is 3.07 eV (3.2 across c and 2.8 along c). The plasmon is given for light polarised across c, where the crystal conducts best. That polarisation's ε₁ first rises through zero at 0.50 eV, but with an ε₂ of 41 that is too damped to count as a plasmon. The lowest zero that is sharp, or has little loss, is the plasmon at 18.36 eV.", "Up to 8 eV, the mean ε₂ of the transitions between bands has local peaks of 50 at 0.9 eV and 11 at 5.5 eV. For light polarised across c, the ε₂ of the transitions between bands is already over 1 at 0.3 eV, the lowest energy that is looked at, so no onset is given. A clear window, in which it stays under 1 just above the plasmon, is looked for only where the plasmon lies under 5 eV.", "Between 0.5 and 5 eV, a small sphere of it in water absorbs with its most prominent peak at 3.20 eV, where its cross-section for each volume is 37 μm² per μm³ and ε is −0.73 + 7.2i for the polarisation that absorbs most. The sphere's plasmon needs ε₁ near −3.5 and a small ε₂.", "From 1.11 eV to 1.47 eV, ε₁ is negative for one polarisation and positive for another, and that is the widest of several such stretches. But to count as hyperbolic it has to be larger in size than ε₂ in both, and no such range is 0.05 eV wide. Within that stretch it comes nearest at 1.16 eV, where ε is 2.4 + 36i across c and −3.4 + 52i along c."]}, "run_times": {"this_property": ["r²SCAN single point with independent-particle optics (7 atoms, 10×10×10 k-mesh, 45 empty bands, spin-polarised): 8.5 min on 4 vCPUs (AMD EPYC)."]}}